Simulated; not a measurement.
{"series": "XPS lines: Interstitial O, in a stack of monoclinic HfO₂(010) between Mo(110) electrodes with 5.6 more O per nm², by its depth", "what_changes": "its depth. The atom with the hole differs too, as each member says", "about": "These values are gathered from the members' own records, and the series may have further members that aren't given here. A pair of members is compared in the methods that have both. The methods disagree on it if two put it in opposite orders, each by more than any stated margin, and it's otherwise too close to tell if one is within that margin. Signs are counted likewise. A percentage is null where the mean size is within the margin. Agreement between methods doesn't show that they're right.", "quantities": [{"quantity": "the change that the defect makes in an atom's Hf 4f binding energy, in eV", "methods_and_checks": ["XPS binding energies by ΔSCF in VASP 6.6.1, with plane waves to 420 eV and PAW potentials, in the meta-GGA r²SCAN, the meta-GGA LAK and the GGA PBEsol, each self-consistent. A binding energy is the total energy with one core electron taken from one atom, less the ground state's, with the atoms held. The valence electrons relax about the hole. The hole is spherical and has no spin, and the other core electrons are frozen, so there are no multiplets, spin–orbit splittings, satellites or widths. The structures were relaxed beforehand in our DFT code's r²SCAN. The runs have the one k-point (¼, ¼, 0), 0.2 eV of Gaussian smearing and no spin. The electron goes to the Fermi level, so the cell stays neutral. The hole's periodic images are removed by this study's own model of a Gaussian charge between grounded plates, with the oxide's calculated optical permittivity. The metal's electrons screen the hole, partly on its own atom, whose gain is counted in the bands within about 1 eV of the Fermi level. Holes are made only in the metal and within about 5.5 Å of it, since in so small a cell a further one and its images can pull the oxide's conduction band down to the Fermi level. The defect has the lowest form that a search found near its site, from starts that were built by rule or proposed by learned potentials. It's named as it was built, and its bonds show what it became. Only a few of the added and near atoms have a hole. Most near ones were picked for a bond to an added atom or for the largest change of their potential in our DFT code, so they aren't typical. The Fermi level sets its charge. Its own images are removed by that model too, with the static permittivity and a charge that is fitted to the far atoms' levels. Each binding energy is calculated as a difference from the same line in a gas. A shift uses no measured value. Against measurements, this study's HSE06 values (r²SCAN's at metals) were off on average by 0.32 eV (28.4%) in 55 shifts of atoms at interfaces or defects (with the right sign in 50 of the 51 of 0.3 eV or more), 0.33 eV (12.1%) in 16 shifts between layers (with the right sign in 16 of the 16 of 0.3 eV or more) and 0.42 eV (42% of a typical shift of 1 eV) in 38 lines counted from another element's or from a metal's Fermi level. Our marks are 25% with nine right signs in ten for each of the first two groups, and 0.5 eV for the third. By those, the first misses. Without GeO₂'s values, whose miss led us to change Ge's PAW file, the first group was 0.29 eV (26.6%) off, and the first misses. 49 more measured values have no calculated one. A measured peak's assignment to a bonding is itself often inferred, and some were measured on another shell, as Ga's and Ge's 3d. As a test of the frozen core, HSE06's shifts between gas molecules were set against all-electron ΔSCF in PySCF: Hf 4f was, on average over 3 shifts, 0.29 eV (21%) too large. Each value is one atom's, in one small model, and atoms of one bonding differ by a few tenths of an eV in a glass. The core is frozen but for the hole."], "members": [{"member": "interstitial O, 3.8 Å into the monoclinic HfO₂(010) from the electrode's outer plane at interface 1: Hf84, bonded to the added O, with bonds to seven O", "note": "With the defect, O92 lies 2.9 Å from its own site in the clean stack; the added O256 has taken the site of O92; 6 bonds beyond the defect's own atoms have formed or broken, so the changes include a rearrangement of the stack. In r²SCAN, LAK and PBEsol the hole on Hf84 with the defect takes much of an electron from the metal, so its line is a well-screened state's, up to about 1 eV under the poorly screened one. In r²SCAN, LAK and PBEsol the hole on Hf84 in the clean stack takes much of an electron from the metal, so its line is a well-screened state's, up to about 1 eV under the poorly screened one.", "r²SCAN": 0.13, "LAK": 0.18, "PBEsol": 0.05}, {"member": "interstitial O, 1.5 Å outside the electrode's outer plane at interface 2: Hf234, bonded to the added O, with bonds to seven O", "note": "In PBEsol the hole on Hf234 with the defect takes much of an electron from the metal, so its line is a well-screened state's, up to about 1 eV under the poorly screened one. In r²SCAN, LAK and PBEsol the hole on Hf234 in the clean stack takes much of an electron from the metal, so its line is a well-screened state's, up to about 1 eV under the poorly screened one.", "r²SCAN": 0.01, "LAK": 0.05, "PBEsol": -0.05}], "agreement": {"margin": 0.1, "all methods": {"on_each_member's_sign": {"agree": 0, "disagree": 0, "too_close_to_tell": 2}, "on_each_pair's_order": {"agree": 0, "disagree": 0, "too_close_to_tell": 1}}, "LAK against r²SCAN": {"on_each_member's_sign": {"agree": 1, "disagree": 0, "too_close_to_tell": 1}, "on_each_pair's_order": {"agree": 1, "disagree": 0}, "mean_difference": 0.045, "mean_absolute_difference_as_percent_of_the_mean_size": null, "mean_absolute_difference_in_changes_between_members_as_percent_of_their_mean_size": 8.3}, "PBEsol against r²SCAN": {"on_each_member's_sign": {"agree": 0, "disagree": 0, "too_close_to_tell": 2}, "on_each_pair's_order": {"agree": 0, "disagree": 0, "too_close_to_tell": 1}, "mean_difference": -0.07, "mean_absolute_difference_as_percent_of_the_mean_size": null, "mean_absolute_difference_in_changes_between_members_as_percent_of_their_mean_size": 16.7}}}, {"quantity": "the added atom's O 1s binding energy from the Fermi level, in eV", "methods_and_checks": ["XPS binding energies by ΔSCF in VASP 6.6.1, with plane waves to 420 eV and PAW potentials, in the meta-GGA r²SCAN, the meta-GGA LAK and the GGA PBEsol, each self-consistent. A binding energy is the total energy with one core electron taken from one atom, less the ground state's, with the atoms held. The valence electrons relax about the hole. The hole is spherical and has no spin, and the other core electrons are frozen, so there are no multiplets, spin–orbit splittings, satellites or widths. The structures were relaxed beforehand in our DFT code's r²SCAN. The runs have the one k-point (¼, ¼, 0), 0.2 eV of Gaussian smearing and no spin. The electron goes to the Fermi level, so the cell stays neutral. The hole's periodic images are removed by this study's own model of a Gaussian charge between grounded plates, with the oxide's calculated optical permittivity. The metal's electrons screen the hole, partly on its own atom, whose gain is counted in the bands within about 1 eV of the Fermi level. Holes are made only in the metal and within about 5.5 Å of it, since in so small a cell a further one and its images can pull the oxide's conduction band down to the Fermi level. The defect has the lowest form that a search found near its site, from starts that were built by rule or proposed by learned potentials. It's named as it was built, and its bonds show what it became. Only a few of the added and near atoms have a hole. Most near ones were picked for a bond to an added atom or for the largest change of their potential in our DFT code, so they aren't typical. The Fermi level sets its charge. Its own images are removed by that model too, with the static permittivity and a charge that is fitted to the far atoms' levels. Each binding energy is calculated as a difference from the same line in a gas, and put on an absolute scale by the measured O 1s at 539.9 eV in H₂O (as given in Huang, J. Chem. Theory Comput., 20, 7990, 2024). A shift uses no measured value. Against measurements, this study's HSE06 values (r²SCAN's at metals) were off on average by 0.32 eV (28.4%) in 55 shifts of atoms at interfaces or defects (with the right sign in 50 of the 51 of 0.3 eV or more), 0.33 eV (12.1%) in 16 shifts between layers (with the right sign in 16 of the 16 of 0.3 eV or more) and 0.42 eV (42% of a typical shift of 1 eV) in 38 lines counted from another element's or from a metal's Fermi level. Our marks are 25% with nine right signs in ten for each of the first two groups, and 0.5 eV for the third. By those, the first misses. Without GeO₂'s values, whose miss led us to change Ge's PAW file, the first group was 0.29 eV (26.6%) off, and the first misses. 49 more measured values have no calculated one. A measured peak's assignment to a bonding is itself often inferred, and some were measured on another shell, as Ga's and Ge's 3d. Of the shifts in the first two groups, O's 12 were 0.50 eV (32.1%) off. As a test of the frozen core, HSE06's shifts between gas molecules were set against all-electron ΔSCF in PySCF: O 1s was, on average over 15 shifts, 0.02 eV (1%) off. Each value is one atom's, in one small model, and atoms of one bonding differ by a few tenths of an eV in a glass. The core is frozen but for the hole."], "members": [{"member": "interstitial O, 3.8 Å into the monoclinic HfO₂(010) from the electrode's outer plane at interface 1: O256, added, with bonds to three Hf", "note": "With the defect, O92 lies 2.9 Å from its own site in the clean stack; the added O256 has taken the site of O92; 6 bonds beyond the defect's own atoms have formed or broken, so the changes include a rearrangement of the stack.", "r²SCAN": 530.81, "LAK": 530.77, "PBEsol": 530.91}, {"member": "interstitial O, 1.5 Å outside the electrode's outer plane at interface 2: O256, added, with bonds to two Mo and one Hf", "r²SCAN": 530.17, "LAK": 530.02, "PBEsol": 530.43}], "agreement": {"margin": 0.1, "all methods": {"on_each_member's_sign": {"agree": 2, "disagree": 0}, "on_each_pair's_order": {"agree": 1, "disagree": 0}}, "LAK against r²SCAN": {"on_each_member's_sign": {"agree": 2, "disagree": 0}, "on_each_pair's_order": {"agree": 1, "disagree": 0}, "mean_difference": -0.095, "mean_absolute_difference_as_percent_of_the_mean_size": 0.0, "mean_absolute_difference_in_changes_between_members_as_percent_of_their_mean_size": 17.2}, "PBEsol against r²SCAN": {"on_each_member's_sign": {"agree": 2, "disagree": 0}, "on_each_pair's_order": {"agree": 1, "disagree": 0}, "mean_difference": 0.18, "mean_absolute_difference_as_percent_of_the_mean_size": 0.0, "mean_absolute_difference_in_changes_between_members_as_percent_of_their_mean_size": 25.0}}}, {"quantity": "the change that the defect makes in an atom's O 1s binding energy, in eV", "methods_and_checks": ["XPS binding energies by ΔSCF in VASP 6.6.1, with plane waves to 420 eV and PAW potentials, in the meta-GGA r²SCAN, the meta-GGA LAK and the GGA PBEsol, each self-consistent. A binding energy is the total energy with one core electron taken from one atom, less the ground state's, with the atoms held. The valence electrons relax about the hole. The hole is spherical and has no spin, and the other core electrons are frozen, so there are no multiplets, spin–orbit splittings, satellites or widths. The structures were relaxed beforehand in our DFT code's r²SCAN. The runs have the one k-point (¼, ¼, 0), 0.2 eV of Gaussian smearing and no spin. The electron goes to the Fermi level, so the cell stays neutral. The hole's periodic images are removed by this study's own model of a Gaussian charge between grounded plates, with the oxide's calculated optical permittivity. The metal's electrons screen the hole, partly on its own atom, whose gain is counted in the bands within about 1 eV of the Fermi level. Holes are made only in the metal and within about 5.5 Å of it, since in so small a cell a further one and its images can pull the oxide's conduction band down to the Fermi level. The defect has the lowest form that a search found near its site, from starts that were built by rule or proposed by learned potentials. It's named as it was built, and its bonds show what it became. Only a few of the added and near atoms have a hole. Most near ones were picked for a bond to an added atom or for the largest change of their potential in our DFT code, so they aren't typical. The Fermi level sets its charge. Its own images are removed by that model too, with the static permittivity and a charge that is fitted to the far atoms' levels. Each binding energy is calculated as a difference from the same line in a gas, and put on an absolute scale by the measured O 1s at 539.9 eV in H₂O (as given in Huang, J. Chem. Theory Comput., 20, 7990, 2024). A shift uses no measured value. Against measurements, this study's HSE06 values (r²SCAN's at metals) were off on average by 0.32 eV (28.4%) in 55 shifts of atoms at interfaces or defects (with the right sign in 50 of the 51 of 0.3 eV or more), 0.33 eV (12.1%) in 16 shifts between layers (with the right sign in 16 of the 16 of 0.3 eV or more) and 0.42 eV (42% of a typical shift of 1 eV) in 38 lines counted from another element's or from a metal's Fermi level. Our marks are 25% with nine right signs in ten for each of the first two groups, and 0.5 eV for the third. By those, the first misses. Without GeO₂'s values, whose miss led us to change Ge's PAW file, the first group was 0.29 eV (26.6%) off, and the first misses. 49 more measured values have no calculated one. A measured peak's assignment to a bonding is itself often inferred, and some were measured on another shell, as Ga's and Ge's 3d. Of the shifts in the first two groups, O's 12 were 0.50 eV (32.1%) off. As a test of the frozen core, HSE06's shifts between gas molecules were set against all-electron ΔSCF in PySCF: O 1s was, on average over 15 shifts, 0.02 eV (1%) off. Each value is one atom's, in one small model, and atoms of one bonding differ by a few tenths of an eV in a glass. The core is frozen but for the hole."], "members": [{"member": "interstitial O, 3.8 Å into the monoclinic HfO₂(010) from the electrode's outer plane at interface 1: O92, 3.0 Å from the defect's centre, with bonds to two Mo and one Hf", "note": "With the defect, O92 lies 2.9 Å from its own site in the clean stack; the added O256 has taken the site of O92; 6 bonds beyond the defect's own atoms have formed or broken, so the changes include a rearrangement of the stack.", "r²SCAN": -0.38, "LAK": -0.45, "PBEsol": -0.25}, {"member": "interstitial O, 1.5 Å outside the electrode's outer plane at interface 2: O255, 2.6 Å from the defect's centre, with bonds to two Hf and two Mo", "r²SCAN": -0.13, "LAK": -0.13, "PBEsol": -0.14}], "agreement": {"margin": 0.1, "all methods": {"on_each_member's_sign": {"agree": 2, "disagree": 0}, "on_each_pair's_order": {"agree": 1, "disagree": 0}}, "LAK against r²SCAN": {"on_each_member's_sign": {"agree": 2, "disagree": 0}, "on_each_pair's_order": {"agree": 1, "disagree": 0}, "mean_difference": -0.035, "mean_absolute_difference_as_percent_of_the_mean_size": 13.7, "mean_absolute_difference_in_changes_between_members_as_percent_of_their_mean_size": 28.0}, "PBEsol against r²SCAN": {"on_each_member's_sign": {"agree": 2, "disagree": 0}, "on_each_pair's_order": {"agree": 1, "disagree": 0}, "mean_difference": 0.06, "mean_absolute_difference_as_percent_of_the_mean_size": 27.5, "mean_absolute_difference_in_changes_between_members_as_percent_of_their_mean_size": 56.0}}}]}